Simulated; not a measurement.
{"formula": "Mg4Zn3Sb2O12", "space_group": "C2/c", "property": "Mössbauer parameters", "of": {"nucleus": "121Sb"}, "method": {"name": "r²SCAN", "program": "dft", "known_error": "In our tests its isomer shifts missed 16 measured ones by 0.5 mm/s on average, and its quadrupole couplings missed 83 measured ones of various elements, three of them Sb's, by 10% in the median."}, "notes": ["The parameters are for atoms at rest. Velocities are for the γ ray of 37.13 keV. The coupling is eQVzz, for the ground level's tabulated quadrupole moment Q of −543 mb (Stone, IAEA, INDC(NDS)-0833, 2021).", "The isomer shift is against InSb, from the density at the nucleus by a straight line that is fitted to the measured shifts of 16 sites. In our tests that line put InSb itself at +0.47 mm/s, and not at zero. How well it ranks similar crystals hasn't been tested.", "Spin–orbit coupling is left out, which can move the gradients at and beside Sb. In our tests it moved some heavy elements' by next to nothing, and Bi's in Bi₂Se₃ by over half.", "The remaining notes are on the crystal's structure and ground state.", "The gap of an oxide of Zn, Cd, In or tetravalent Sn in r²SCAN is often half the real one."], "values": {"sites": {"Sb": {"isomer_shift_mm_per_s": 7.67, "quadrupole_coupling_mm_per_s": 3.02, "Vzz_1e21_V_per_m2": -6.9, "asymmetry": 0.32, "Vzz_axis": "towards a neighbouring O"}}}, "structure": {"cell": {"a": 8.561, "b": 8.569, "c": 13.384, "beta": 107.31}, "sites": [["Mg", "4a", 0, 0, 0], ["Mg", "4c", 0.25, 0.25, 0], ["Mg", "8f", 0.0786, 0.2415, 0.1621], ["Zn", "4e", 0, 0.8594, 0.25], ["Zn", "8f", 0.156, 0.3564, 0.5749], ["Sb", "8f", 0.1729, 0.4947, 0.3361], ["O", "8f", 0.0181, 0.2341, 0.0074], ["O", "8f", 0.0737, 0.4924, 0.1757], ["O", "8f", 0.0989, -0.0011, 0.6676], ["O", "8f", 0.1567, 0.2654, 0.3268], ["O", "8f", 0.1766, 0.2751, 0.8364], ["O", "8f", 0.2471, 0.4984, 0.9898]], "relaxed_in": "r²SCAN", "starting_structure": "a guess, made by putting other elements into another crystal's structure, and relaxing or resizing it with learned potentials"}, "ground_state": {"method": "r²SCAN", "program": "dft", "energy_above_hull_meV_per_atom": 2, "magnetic_order": "none"}, "notes_on_the_results": {"notes": ["By Löwdin's projections, Sb's valence shell holds 1.02 s and 1.84 p electrons, of which the p orbital along the axis of Vzz holds 0.62 electrons, and the two across it 0.61 each on average. These counts move charge from anions to cations, so they compare only between sites with like neighbours, and to about 0.03 electron. In our tests an imbalance of under 0.2 electron followed the gradient poorly. In a few test crystals an s electron was worth about −19 mm/s of shift, and a p electron +1."]}, "run_times": {"this_property": ["r²SCAN single point with electric field gradients (42 atoms, 96 k-points): 20 s on 16 vCPUs (AMD EPYC).", "r²SCAN single point (42 atoms, 96 k-points): 30 s on 16 vCPUs (AMD EPYC).", "Together these used 13 vCPU-minutes."]}}